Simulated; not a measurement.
{"formula": "TbPO4", "space_group": "I4_1/amd", "property": "point defect", "of": {"defect": "interstitial H"}, "method": {"name": "r²SCAN supercell at one k-point, searched from several starting structures in PBEsol, corrected for its size, and set against HSE06's band edges", "program": "VASP 6.6.1, with our DFT code for the band edges and the permittivity, and pydefect 0.10.1 for the correction", "known_error": "Hydrogen's levels were 0.07 eV from measured ones on average in eight semiconductors, though in wide gaps it came out deep where a shallow state is also seen; formation energies were 0.5 eV off for Schottky and Frenkel pairs, nearly all in halides, and a like calculation of neutral oxygen vacancies was 0.8 eV off."}, "notes": ["Charges from +1 to −1 were calculated, in a supercell of 72 atoms whose images lie 9.8 Å apart. There, at one mean-value k-point, away from Γ, VASP relaxed ten defect structures with PBEsol, and then, with r²SCAN, the best at each charge that the defect held. A relaxation stops, often at its first step in the second functional, once it is predicted to gain under 4 meV more in the first or 8 meV in the second, and that gain is counted. One that runs out of steps may have up to 50 meV left. The size correction (after Kumagai and Oba) uses a static permittivity of 8.1 to 9.1 by axis.", "Aligned by the mean electrostatic potential, HSE06's valence-band top lies 0.82 eV below r²SCAN's, and its conduction-band bottom 0.34 eV above r²SCAN's, whose gap is 6.72 eV with the supercell's settings. The 4f electrons of Tb are held in the core, so any band edge, level or trapping that they would bring is left out. Unless it is said below, a deep level stays put while those edges move, so its depth changes by that edge's shift.", "The competing phases have Tb only as trivalent, so a real phase with another valence could raise the defect's least cost.", "Only its likeliest places were calculated, so a lower one may have been missed. Only the nearest neighbours are listed, so longer bonds may be left out. HSE06 often makes so wide a gap too narrow, by a few tenths of an eV or, in the widest, by over 2 eV, so levels may lie further from one edge or both than is given, and one just inside the true gap may be missed. The edges' error also passes into the formation energies of charged states, and of those with a shallow or localised carrier.", "The remaining notes are on the crystal's structure and ground state.", "Tb is calculated as trivalent, with its 4f electrons held in the core, so their moment and levels are left out. Its PAW file is pslibrary's, regenerated with an added f projector that was set by agreement with VASP.", "Tb's filled 4f level can really lie above the anions' bands, and narrow the gap greatly.", "The gap in r²SCAN is usually too narrow, unless a real 4f level lies inside it."], "caution": "The crystal's structure or ground state is in some doubt; see the notes after the results.", "structure": {"origin_choice": 2, "cell": {"a": 6.925, "c": 6.044}, "sites": [["Tb", "4a", 0, 0.75, 0.125], ["P", "4b", 0, 0.25, 0.375], ["O", "16h", 0, 0.0757, 0.2164]], "relaxed_in": "r²SCAN", "starting_structure": "a measured one from the Crystallography Open Database"}, "values": {"host_band_gap_eV": 7.88, "stable_charges": [1, -1], "transition_levels": [{"charges": "+1/-1", "above_valence_band_eV": 4.75, "below_conduction_band_eV": 3.13}], "formation_energy_with_fermi_level_at_valence_band_top_eV": {"+1": -1.75, "0": 3.65, "-1": 7.74}, "formation_energy_with_fermi_level_in_mid_gap_eV": 2.19, "growth_for_these_energies": {"favours_the_defect": "most", "chemical_potentials_from_elements_at_0_K_eV": {"H": -0.71}, "in_equilibrium_with": ["H₂ gas at 1000 K and 1 bar"]}}, "ground_state": {"method": "r²SCAN", "program": "our DFT code", "energy_above_hull_meV_per_atom": 0, "magnetic_order_without_4f_moments": "none"}, "notes_on_the_results": {"notes": ["The level (+1/−1) takes more than one electron at once (negative U), and there the charge 0 lies 0.65 eV higher.", "At a charge of +1, it has 1 O at 1.03 Å. At a charge of −1, it has 2 Tb at 2.08 Å and 4 O at 2.28 Å.", "H₂ is taken as no richer than at 1000 K and 1 bar, and all else is at 0 K. Steam and hydrogen's other gaseous compounds are counted only as solids at 0 K, so in a crystal that hydrogen reduces easily the true formation energy is higher. With the Fermi level less than 1.75 eV above the valence-band top, or less than 0.14 eV below the conduction-band bottom, its energy is below zero, so it would form until it had pushed the Fermi level back.", "The remaining notes are on the crystal's structure and ground state.", "Only estimates put some other structures of this formula higher, so one may still be lower. They rest partly on a stored DFT result in VASP's r²SCAN, shifted by a fit to the scale of our DFT code's r²SCAN, and partly on a structure that a learned potential relaxed, and DFT didn't."]}, "run_times": {"this_property": ["Our DFT code, r²SCAN single point (12 atoms, 4×4×4 k-mesh): 8 s on 4 vCPUs (Intel Xeon).", "Our DFT code, HSE06 single point with band energies (12 atoms, 32 k-points, bands at 2 k-points): 18 s on 16 vCPUs (Intel Xeon).", "Our DFT code, r²SCAN single point with band energies (12 atoms, 5×5×5 k-mesh, bands at 4 k-points): 9 s on 4 vCPUs (Intel Xeon).", "Our DFT code, r²SCAN DFPT Γ-point phonons, permittivity and Born charges with their ground state (12 atoms, 4×4×4 k-mesh): 43 s on 16 vCPUs (AMD EPYC).", "pydefect, finite-size charge corrections, 10 runs: 2 to 3 s each on 4 vCPUs, summing to 22 s.", "Its runs, timed or not, include those on the perfect crystal, and any on an element, but not those behind its hull of competing phases."]}}